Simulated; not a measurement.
{"formula": "YMn4Am3O12", "space_group": "Pm", "property": "band gap", "method": {"name": "HSE06, without phonons or spin–orbit coupling", "program": "our DFT code", "known_error": "We have no test on such magnets, and in our tests on four magnetic dioxides of actinides HSE06 missed the measured gap by 0.3 eV on average."}, "notes": ["With americium this gap may depend on the code: in our one test, of its diiodide, VASP's was 0.4 eV narrower than our DFT code's.", "HSE06 can hold up moments and open a false gap in a compound that is really a metal, as many with one d electron or a mixed valence are.", "HSE06 with spin–orbit coupling isn't set up here for magnets.", "Spin–orbit coupling, which is left out, splits a partly filled f shell, and may change this gap markedly.", "The remaining notes are on the crystal's structure and ground state.", "Nearly all the compounds of Am from which the hull is built are copies of like elements' compounds, so a missing competing phase is likelier than usual.", "A partly filled 5f shell has several states in r²SCAN, and a calculation can end in one that is up to 0.1 eV per atom above the lowest, with another gap and another ranking of the magnetic orders. In our tests against measurement, r²SCAN bound trivalent americium too weakly, by about 0.8 eV for each Am atom, and tetravalent by 0.4. So it can make americium divalent where it really isn't.", "The ground state's moments on americium are the spins alone, without the orbital moments that spin–orbit coupling brings. In trivalent americium, the usual kind, the orbital moment cancels the spin, so americium may really have no moment.", "r²SCAN puts the filled 5f levels of americium too high and the empty ones too low, which can close a gap, and then makes its magnetic order unreliable.", "r²SCAN+U can choose the wrong magnetic order, or give one to a crystal that really has none."], "caution": "The crystal's structure or ground state is in some doubt; see the notes after the results.", "values": {"band_gap_eV": 1.83, "gap_type": "direct", "valence_top_at": "Γ", "conduction_bottom_at": "Γ", "least_direct_gap_eV": 1.83, "band_gap_with_spin_orbit_eV": null, "sizes_of_the_largest_moments_within_atomic_spheres_μB": {"Am": 5.41, "Mn": 3.31}}, "structure": {"cell": {"a": 5.382, "b": 7.493, "c": 5.865, "beta": 89.88}, "sites": [["Y", "1a", -0.0008, 0, 0.0197], ["Mn", "2c", 0.0124, 0.2492, 0.4418], ["Mn", "2c", 0.5102, 0.2475, 0.9401], ["Am", "1a", 0.5222, 0, 0.5107], ["Am", "1b", 0.021, 0.5, 0.8754], ["Am", "1b", 0.5017, 0.5, 0.3693], ["O", "1a", 0.105, 0, 0.4018], ["O", "1a", 0.404, 0, 0.9129], ["O", "1b", 0.5995, 0.5, 0.9628], ["O", "1b", 0.92, 0.5, 0.4695], ["O", "2c", 0.215, 0.2912, 0.114], ["O", "2c", 0.3095, 0.2913, 0.6118], ["O", "2c", 0.7209, 0.205, 0.2621], ["O", "2c", 0.8104, 0.1989, 0.7725]], "relaxed_in": "r²SCAN+U (U = 1.7 eV on Mn)", "starting_structure": "a guess, made by putting other elements into another crystal's structure, with its cell estimated from like compounds, by learned potentials and a fit to DFT's volumes"}, "ground_state": {"method": "r²SCAN+U", "program": "our DFT code", "energy_above_hull_meV_per_atom": 17, "band_gap_eV": 0.0, "band_gap_with_spin_orbit_eV": 0.0, "magnetic_order": "ferrimagnetic", "kind_of_order_is_decided_in_this_method": false}, "notes_on_the_results": {"notes": ["Both edges belong to the minority spin.", "The structure was relaxed as a metal's, since r²SCAN+U leaves it no gap.", "The remaining notes are on the crystal's structure and ground state.", "The crystal comes out as a metal with its U, which suits insulators: a U favours moments, and an order of charges or orbitals that would open a gap can be missed.", "Spin–orbit coupling takes the ground state's density of states at the Fermi level from 0.03 to 0.23 per eV per atom."]}, "run_times": {"this_property": ["Our DFT code, HSE06 single point, 2 runs (20 atoms, 64 k-points, spin-polarised): 19 to 22 min each on 16 vCPUs (Intel Xeon).", "Our DFT code, PBEsol+U single point, 2 runs (20 atoms, 12 k-points, spin-polarised): 43 to 79 s each on 4 vCPUs (Intel Xeon).", "Our DFT code, PBEsol+U search for the lowest filling of the orbitals (20 atoms, 12 k-points, spin-polarised, light settings): 3.1 min on 4 vCPUs (Intel Xeon).", "Our DFT code, HSE06 single point with band energies (20 atoms, 64 k-points, bands at 5 k-points, spin-polarised): 19 min on 16 vCPUs (Intel Xeon).", "Together these used 16 vCPU-hours."]}}